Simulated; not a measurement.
{"formula": "Sr3Ag2Bi3", "space_group": "Cmcm", "property": "orbital make-up of the electronic states", "method": {"name": "r²SCAN+rVV10, with Löwdin's projections of the states", "program": "our DFT code", "known_error": "In our tests on 61 crystals, our DFT code and VASP agreed within 0.05 eV on a centre and 1 point on a share nine times in ten, but another choice of orbitals often changes a share by 10 to 60% of itself, and typically moves a centre by 0.1 eV, or by 0.3 for an early metal's d and 0.7 for a metal's p."}, "notes": ["Our DFT code projects the states on free atoms' orbitals, made orthogonal by Löwdin's method, and our own script averages over energy, so counts and shares are approximate.", "A shell's centre is the mean energy of the middle 80% of its filled states, over all its element's atoms, and its marks are the means around their 10% and 90% points. Its count includes its share of the bonds, so a formally empty shell has one too.", "Energies are from the Fermi level, and states are counted down to −12 eV, or −17 for Bi 6s and Bi 6p. A shell may have gaps between its marks, so its centre is a mean and needn't be a level. Weight in a distant band can pull a mark far out, and the centre too.", "Densities of states are of both spins, and are converged to about 5%, except beside narrow peaks and in dips. Those at the Fermi level are averaged over about 0.1 eV, so beside a steep edge they take in its tail.", "The rest of the states lies in shells that aren't named, such as most elements' outer s, or in no orbital, as between the atoms. Most metals' empty p shells aren't projected on, so their neighbours' counts and shares take in part of that weight.", "The empty d shell of Sr is projected on for the shares, and not for the counts.", "The d shell of Sr is wide enough to take in part of the neighbours' states, so its weight at the Fermi level can be too high.", "These states are calculated without spin–orbit coupling, which would split Bi 6p."], "values": {"filled_shells": {"Ag 4d": {"electrons_per_atom": 9.9, "centre_eV": -4.97, "lower_mark_eV": -5.2, "upper_mark_eV": -4.3}, "Bi 6s": {"electrons_per_atom": 1.8, "centre_eV": -10.87, "lower_mark_eV": -11.4, "upper_mark_eV": -7.9}, "Bi 6p": {"electrons_per_atom": 4.4, "centre_eV": -2.18, "lower_mark_eV": -4.6, "upper_mark_eV": -0.6}}, "states_at_the_fermi_level_per_eV_per_atom": 0.3, "mean_states_per_eV_per_atom_in_ranges_from_the_fermi_level": {"−1.5 to 0 eV": 0.47, "−0.3 to 0 eV": 0.34, "0 to 0.3 eV": 0.29, "0 to 1.5 eV": 0.35}, "shares_at_the_fermi_level_percent": {"Bi 6p": 58, "Sr 4d": 26, "Ag 4d": 5, "Bi 6s": 3, "the rest": 9}, "states_at_the_fermi_level_per_eV_per_atom_of_its_element": {"Sr 4d": 0.21, "Ag 4d": 0.056, "Bi 6s": 0.022, "Bi 6p": 0.47}}, "structure": {"cell": {"a": 4.825, "b": 12.367, "c": 16.538}, "sites": [["Sr", "4c", 0, 0.1534, 0.25], ["Sr", "8f", 0, 0.4185, 0.1028], ["Ag", "8f", 0, 0.2725, 0.6038], ["Bi", "4c", 0, 0.8615, 0.25], ["Bi", "8f", 0, 0.1265, 0.0463]], "relaxed_in": "r²SCAN+rVV10", "starting_structure": "a calculated one from the Alexandria database"}, "ground_state": {"method": "r²SCAN+rVV10", "program": "our DFT code", "energy_above_hull_meV_per_atom": 66, "magnetic_order": "none"}, "notes_on_the_results": {"notes": ["Within 1.5 eV of the Fermi level the density of states, per eV and atom and averaged over about 0.1 eV, is highest (0.84) at −1.45 eV. It stays above half of that from −2.53 to −0.93 eV, which reaches beyond those 1.5 eV. Within 1.5 eV of the Fermi level it is lowest (0.070) at +0.60 eV."]}, "run_times": {"this_property": ["Our DFT code, r²SCAN+rVV10 single point with density of states, 2 runs (16 atoms, 192 k-points, 900-point k-mesh for the density of states): 3.0 to 3.5 min each on 16 vCPUs (Intel Xeon).", "Of these, the runs added for the analysis of the shells (methods run: r²SCAN+rVV10) used 55 vCPU-minutes.", "Of these, the runs added for the analysis of the Fermi level (methods run: r²SCAN+rVV10) used 47 vCPU-minutes.", "A calculation may also rest on runs that weren't added for it."]}}